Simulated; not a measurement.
{"material": "perovskite BaTiO₃ with 1 Sc for Ti and 1 Ta for Ti in 8 formula units, in the lowest arrangement found, stress-free", "wanted": "its permittivity, soft modes and gap, as a capacitor's dielectric", "series": ["perovskite ATiO₃ with 1 Sc for Ti and 1 Ta for Ti in 8 formula units, in the lowest arrangement found, stress-free: A changes", "perovskite BaTiO₃ with 1 M for Ti and 1 Ta for Ti in 8 formula units, in the lowest arrangement found, stress-free: M changes", "perovskite BaTiO₃ with 1 Sc for Ti and 1 M for Ti in 8 formula units, in the lowest arrangement found, stress-free: M changes", "perovskite BaTiO₃ with 1 Sc for Ti in 8 formula units, made neutral, in the lowest arrangement found, stress-free: what makes it neutral changes", "perovskite BaMO₃ with 1 Sc for M and 1 Ta for M in 8 formula units, in the lowest arrangement found, stress-free: M changes"], "method": "Plane-wave PAW DFT in VASP 6.6.1 (a patched build, r10), at 0 K and without spin, in a neutral periodic cell, Ba₈Ti₆ScTaO₂₄. It has a cutoff of 600 eV, mostly the GW potentials, a correction for Pulay stress, and 8 k-points, moved a quarter of a step off Γ. The learned potential PET-MAD relaxed all 3 distinct arrangements of the added and missing atoms. It then searched for distortions from 40 shaken starts, and PBEsol relaxed its lowest 3 minima and went on from the lowest. As the cell repeats, its added Ta and Sc atoms form endless rows of sites under 4 Å apart. Each functional relaxed the atoms and the lattice itself, and went on downhill wherever a vibration at Γ was unstable, alone or with a strain, whose stiffness was taken from the learned potential. So only distortions with this cell's period were tried. Force constants are by central differences: along all 117 directions in PBEsol, and along the soft and polar ones (12 in r²SCAN+rVV10 and 16 in the LDA) in the others, with PBEsol's between the rest. Optical permittivities and Born charges are by perturbation theory, which VASP doesn't have for meta-GGAs. So each permittivity that is labelled r²SCAN+rVV10 has that functional's structure and forces, but PBEsol's optical part and Born charges on that structure. For fields of 1 MV/cm, the atoms are relaxed at fixed strain under the field's forces on their zero-field Born charges, with the symmetry that the field leaves. Gaps are on a finer mesh through Γ. A hybrid's is for the r²SCAN+rVV10 structure, as PBEsol's gap there plus the hybrid's change from it on a coarse mesh. The dielectric-dependent hybrid is PBE0 with its share of exact exchange set to 1 over PBEsol's mean optical permittivity there.", "definitions": "Permittivities are relative and at fixed strain, for one domain with classical ions at 0 K, and have no part from moving walls, hopping defects or carriers. a, b and c are the conventional axes of the ideal perovskite structure, as this cell deforms them. Where it shears them, values along a, b and c are along the three perpendicular directions that lie nearest to them. A mean is a third of the trace. A numerical range is for every force constant being 0.1 eV/Å² stiffer or softer, and a permittivity is given as over a value where a direction that carries a dipole is too flat to resolve. The permittivity between two fields is the change in electric displacement over the change in field, each applied to the relaxed cell. An axis's soft mode is the lowest transverse vibration that gives at least a tenth of the ions' permittivity along it, or else the one that gives most. Where several give about a tenth, a slight change in the forces can change which that is. A negative frequency is an imaginary one. A polar distortion is one that allows a polarisation which the ions on their ideal sites wouldn't, and may be only a dopant's off-centring. Shifts are from the nearest ideal sites, less the anions' mean shift. Their polarisation has no part from the electrons, and includes that of the atoms that move around a dopant or vacancy, which isn't ferroelectricity. Space groups hold within 0.012 Å, and coordinations are Hoppe's effective ones. A cell's framework is the bonds of the cations on Ti's sites, up to 1.3 times each one's mean length. The cell counts as its phase while it keeps most of the ideal framework's bonds, gains few others, and keeps roughly its shape, so it may be tilted, distorted, or rebuilt around a dopant.", "known_errors": ["Against measurements, where the first method is judged by marks that were set beforehand. In these checks alone, a cell with any polar distortion counts as having a 1/ε of 0, since none of the measured crystals is ferroelectric.", "1/ε of titanates and KTaO₃ at room temperature, in r²SCAN+rVV10, PBEsol and the LDA: 5 values are off by a mean 46%, 61% and 32%, or with signs −43%, −61% and −12% (mark 20%). That misses. Scored again afterwards, with each polar cell's own permittivity: 5 values are off by a mean 36%, 42% and 32%, or with signs −33%, −41% and −12%.", "1/ε of rutile, titanates and BaZrO₃ under 50 K, in r²SCAN+rVV10, PBEsol and the LDA: 6 values are off by a mean 32%, 49% and 31%, or with signs −27%, −49% and −2.7% (mark 20%). That misses.", "1/ε between undoped oxides or their axes, in r²SCAN+rVV10, PBEsol and the LDA: 20 changes are off by 23%, 24% and 26% of their mean size (mark 50%); the sign is right in 20, 20 and 20 of 20 (mark 80%). That passes. Scored again afterwards, with each polar cell's own permittivity: 20 changes are off by 24%, 26% and 26% of their mean size; the sign is right in 20, 19 and 20 of 20.", "1/ε with doping or alloying, in rutile, perovskites and MgO, where Al in rutile has only a sign, in r²SCAN+rVV10, PBEsol and the LDA: 7 changes are off by 132%, 122% and 136% of their mean size (mark 50%); the sign is right in 8, 5 and 7 of 10 (mark 80%). That misses. Scored again afterwards, with each polar cell's own permittivity: 7 changes are off by 62%, 72% and 63% of their mean size; the sign is right in 8, 6 and 7 of 10.", "Whether a crystal, alloy or strained film is ferroelectric when cold, in r²SCAN+rVV10, PBEsol and the LDA: it's right in 17, 15 and 17 of 19 (mark 80%). That passes.", "SrTiO₃'s permittivity between ±1 MV/cm at room temperature, from a fit that is probably extrapolated, and which of two directions in rutile a field lowers more, in r²SCAN+rVV10, PBEsol and the LDA: 1 value is off by 39%, 54% and 17%, or with signs 39%, 54% and 17% (mark 30%); the sign is right in 1, 1 and 1 of 1 (mark 100%). That misses.", "Undoped oxides' soft modes at room temperature, in r²SCAN+rVV10, PBEsol and the LDA: 11 values are off by a mean 17%, 27% and 15%, or with signs −14%, −27% and −9% (mark 15%). That misses.", "Undoped oxides' lattice constants at room temperature, in r²SCAN+rVV10, PBEsol and the LDA: 12 values are off by a mean 0.2%, 0.3% and 1.2%, or with signs −0.2%, −0.3% and −1.2% (mark 0.5%). That passes.", "Undoped oxides' optical permittivity, which for the first method is PBEsol's on its structure, in r²SCAN+rVV10, PBEsol and the LDA: 7 values are off by a mean 15%, 16% and 15%, or with signs 15%, 16% and 15% (mark 10%). That misses.", "Undoped oxides' gaps, mostly optical ones, in HSE06, the dielectric-dependent hybrid, r²SCAN+rVV10, PBEsol and the LDA: 18 values are off by a mean 8%, 6%, 29%, 42% and 40%, or with signs −2.6%, 3.0%, −29%, −42% and −40% (mark 10%); 11 changes are off by 38%, 20%, 38%, 48% and 43% of their mean size (mark 50%); the sign is right in 10, 11, 10, 9 and 10 of 11 (mark 80%). That passes.", "A ferroelectric cell's permittivity is that of one frozen domain. So a dopant or strain that makes it more polar can lower it here, and yet raise it at room temperature, by bringing the Curie point nearer. No such permittivity has a check against measurements.", "A finer k-mesh moved a soft mode's force constant by up to 0.1 eV/Å² in rutile, anatase and SrTiO₃, which is about 3% of a permittivity of 100, and 30% of one of 1,000. Equivalent axes can differ by as much. Four cases were repeated whole on finer meshes, which moved their gaps by under 1%.", "In the first 63 repeats in Quantum ESPRESSO, with other potentials, PBEsol's 1/ε differed by a median 3%. Soft crystals differed more: KTaO₃'s permittivity was about 330 here and 2,500 there, and BaO's 109 and 75.", "A doped cell is one arrangement, and not an average over them. So the arrangement, and the cell's shape, can decide the sign of a change, and of a trend with the share.", "The learned potential slightly favours polar forms. Of the first 135 cells that were searched again from another seed, two ended lower, by 1 and 4 meV per formula unit. "], "doubts": ["Some of these results are doubtful; see the notes after them."], "static_permittivity_along_a_b_c": {"r²SCAN+rVV10": [63.6, 29.2, 63.6], "PBEsol": [69.2, 32.3, 69.2], "LDA": [82.9, 38.0, 82.9]}, "mean_static_permittivity": {"r²SCAN+rVV10": 52.2, "PBEsol": 56.9, "LDA": 67.9}, "principal_static_permittivities": {"r²SCAN+rVV10": [27.5, 60.5, 68.5], "PBEsol": [30.4, 65.9, 74.4], "LDA": [35.4, 79.5, 88.9]}, "optical_permittivity_along_a_b_c": {"PBEsol on the r²SCAN+rVV10 structure": [5.72, 5.47, 5.72], "PBEsol": [5.76, 5.51, 5.76], "LDA": [5.9, 5.68, 5.9]}, "along c (the most polarisable axis in PBEsol)": {"static_permittivity's_numerical_range": {"r²SCAN+rVV10": [61.8, 65.5], "PBEsol": [67.1, 71.4], "LDA": [80.0, 86.0]}, "permittivity_between_fields_of_±1_MV_per_cm": {"r²SCAN+rVV10": 119, "PBEsol": 124, "LDA": 175}, "polarisation_gained_in_each_field_uC_per_cm2": {"r²SCAN+rVV10": [16.2, 4.71], "PBEsol": [16.67, 5.08], "LDA": [25.14, 5.67]}, "energy_stored_in_each_field_J_per_cm3": {"r²SCAN+rVV10": [5.26, 2.22], "PBEsol": [5.74, 2.39], "LDA": [2.79, 2.65]}}, "soft_mode_along_a_b_c_per_cm": {"r²SCAN+rVV10": [159, 172, 159], "PBEsol": [148, 162, 148], "LDA": [134, 170, 134]}, "its_share_of_the_ions'_permittivity": {"r²SCAN+rVV10": [0.21, 0.22, 0.21], "PBEsol": [0.23, 0.25, 0.23], "LDA": [0.27, 0.18, 0.27]}, "the_cell's_lowest_and_highest_optical_vibration_per_cm": {"PBEsol": [93, 812]}, "gap_eV": {"r²SCAN+rVV10": 2.45, "PBEsol": 2.06, "LDA": 1.95, "HSE06": 3.56, "dielectric-dependent hybrid": 3.65}, "dielectric-dependent_hybrid's_share_of_exact_exchange": 0.177, "space_group": {"r²SCAN+rVV10": "Cm, with a polar distortion", "PBEsol": "Cm, with a polar distortion", "LDA": "Cm, with a polar distortion"}, "a_b_c_A": {"r²SCAN+rVV10": [4.017, 4.071, 4.017], "PBEsol": [4.004, 4.057, 4.004], "LDA": [3.968, 4.009, 3.968]}, "angles_deg": {"r²SCAN+rVV10": [89.9, 90.0, 89.9], "PBEsol": [89.9, 90.0, 89.9], "LDA": [89.9, 90.0, 89.9]}, "volume_per_formula_unit_A3": {"r²SCAN+rVV10": 65.69, "PBEsol": 65.03, "LDA": 63.13}, "mean_polar_shift_of_Ti_along_a_b_c_A": {"r²SCAN+rVV10": [-0.072, -0.147, -0.072], "PBEsol": [-0.07, -0.146, -0.07], "LDA": [-0.055, -0.123, -0.055]}, "polarisation_of_the_ions'_shifts_by_formal_charges_uC_per_cm2": {"r²SCAN+rVV10": 18.5, "PBEsol": 18.7, "LDA": 15.7}, "mean_angle_at_the_anions_that_join_octahedra_deg": {"r²SCAN+rVV10": 173.7, "PBEsol": 173.7, "LDA": 174.7}, "what_explains_them_in_r²SCAN+rVV10": {"by_element": {"Ba": {"mean_bond_A": 2.85, "shortest_bond_A": 2.767, "coordination": 11.9, "largest_shift_A": 0.13, "mean_PBEsol_born_charge_along_a_b_c_e": [2.77, 2.83, 2.77]}, "Ti": {"mean_bond_A": 1.945, "shortest_bond_A": 1.825, "coordination": 5.0, "largest_shift_A": 0.19, "mean_PBEsol_born_charge_along_a_b_c_e": [6.16, 5.64, 6.16]}, "Ta": {"mean_bond_A": 1.992, "shortest_bond_A": 1.952, "coordination": 6.0, "largest_shift_A": 0.05, "mean_PBEsol_born_charge_along_a_b_c_e": [7.88, 6.92, 7.88]}, "Sc": {"mean_bond_A": 2.104, "shortest_bond_A": 2.095, "coordination": 6.0, "largest_shift_A": 0.05, "mean_PBEsol_born_charge_along_a_b_c_e": [5.22, 4.86, 5.22]}, "O": {"largest_shift_A": 0.11, "mean_PBEsol_born_charge_along_a_b_c_e": [-3.01, -2.84, -3.01]}}, "framework's_bonds": {"ideal": 48, "lost": 0, "new": 0}, "valence_edge": {"over_the_mean_potential_at_the_oxygen_cores_eV": 122.2, "elements'_shares": {"O": 0.99}}, "conduction_edge": {"over_the_mean_potential_at_the_oxygen_cores_eV": 124.65, "elements'_shares": {"Ti": 0.78, "Ta": 0.14, "O": 0.07}}}, "changes": {"from": "perovskite BaTiO₃, stress-free", "1000 over the mean static permittivity": {"r²SCAN+rVV10": -1.3, "PBEsol": -0.3, "LDA": 3.5, "methods_agree_on_the_sign": "no"}, "the permittivity between fields of ±1 MV/cm along the most polarisable axis": {"r²SCAN+rVV10": 65.6, "PBEsol": 57.6, "LDA": -84.0, "methods_agree_on_the_sign": "no"}, "the gap, in eV": {"r²SCAN+rVV10": -0.3, "PBEsol": -0.26, "LDA": -0.18, "HSE06": -0.31, "dielectric-dependent hybrid": -0.23, "methods_agree_on_the_sign": "yes"}}, "r²SCAN+rVV10_structure": {"cell_A": [[8.034, 0.01, 0.003], [0.009, 8.142, 0.009], [0.003, 0.009, 8.034]], "fractional_positions": {"Ba": "0.9951 0.9918 0.0007; 0.9961 0.9916 0.4961; 0.9956 0.5004 0.0001; 0.9966 0.4999 0.4966; 0.5008 0.9915 0.0008; 0.5007 0.9918 0.4951; 0.5003 0.5007 0.0003; 0.5001 0.5004 0.4956", "Ti": "0.2393 0.2381 0.2480; 0.2408 0.7339 0.2496; 0.7396 0.2390 0.2396; 0.7480 0.2381 0.7393; 0.7428 0.7367 0.2428; 0.7496 0.7339 0.7408", "Ta": "0.2489 0.2499 0.7489", "Sc": "0.2498 0.7501 0.7498", "O": "0.2520 0.2526 0.0010; 0.0075 0.2541 0.2521; 0.2518 0.0143 0.2501; 0.2521 0.2525 0.5011; 0.0011 0.2525 0.7521; 0.2506 0.0101 0.7506; 0.2528 0.7543 0.0122; 0.0031 0.7519 0.2516; 0.2516 0.5055 0.2501; 0.2528 0.7540 0.4890; 0.9890 0.7540 0.7528; 0.2505 0.4926 0.7505; 0.7521 0.2542 0.0071; 0.5071 0.2542 0.2521; 0.7522 0.0107 0.2522; 0.7521 0.2541 0.5075; 0.5010 0.2526 0.7520; 0.7501 0.0143 0.7518; 0.7516 0.7521 0.0084; 0.5084 0.7521 0.2516; 0.7524 0.5078 0.2524; 0.7516 0.7519 0.5031; 0.5122 0.7543 0.7528; 0.7501 0.5055 0.7516"}}, "notes_on_the_results": {"doubts": ["In r²SCAN+rVV10, PBEsol and the LDA a field of 1 MV/cm seems to switch the cell to another polarisation or form, which may even lie slightly lower, so the permittivity between the fields includes that jump, and may not be reversible.", "In r²SCAN+rVV10, PBEsol and the LDA the cell is polar, so its permittivity may be a frozen ferroelectric's, and far from that at room temperature."]}, "run_times": ["a search with the learned potential PET-MAD (40 atoms): 238 s on 16 vCPUs (AMD EPYC).", "PBEsol relaxation in VASP, 4 runs (40 atoms): 390 to 807 s each on 32 vCPUs (AMD EPYC).", "PBEsol forces on displaced atoms in VASP, 8 runs (40 atoms): 1,514 to 2,309 s each on 32 vCPUs (AMD EPYC, Intel Xeon).", "r²SCAN+rVV10 relaxation in VASP (40 atoms): 1,437 s on 32 vCPUs (AMD EPYC).", "PBEsol permittivity and Born charges by perturbation theory in VASP, 2 runs (40 atoms): 2,386 to 3,657 s each on 32 vCPUs (AMD EPYC).", "r²SCAN+rVV10 forces on displaced atoms in VASP, 4 runs (40 atoms): 1,022 to 3,018 s each on 32 vCPUs (AMD EPYC, Intel Xeon).", "r²SCAN+rVV10 relaxation under constant forces in VASP, 5 runs (40 atoms): 1,406 to 2,769 s each on 32 vCPUs (AMD EPYC).", "r²SCAN+rVV10 levels on a fine mesh in VASP (40 atoms): 1,447 s on 32 vCPUs (AMD EPYC).", "PBEsol relaxation under constant forces in VASP, 2 runs (40 atoms): 496 to 985 s each on 32 vCPUs (AMD EPYC, Intel Xeon).", "PBEsol levels on a fine mesh in VASP, 2 runs (40 atoms): 586 to 683 s each on 32 vCPUs (AMD EPYC, Intel Xeon).", "LDA relaxation in VASP (40 atoms): 615 s on 32 vCPUs (AMD EPYC).", "LDA forces on displaced atoms in VASP, 3 runs (40 atoms): 473 to 2,308 s each on 32 vCPUs (AMD EPYC, Intel Xeon).", "LDA permittivity and Born charges by perturbation theory in VASP (40 atoms): 1,259 s on 32 vCPUs (AMD EPYC).", "LDA relaxation under constant forces in VASP, 2 runs (40 atoms): 625 to 1,094 s each on 32 vCPUs (AMD EPYC, Intel Xeon).", "LDA levels on a fine mesh in VASP (40 atoms): 463 s on 32 vCPUs (Intel Xeon).", "HSE06 single point in VASP (40 atoms): 3,157 s on 32 vCPUs (AMD EPYC).", "dielectric-dependent hybrid single point in VASP (40 atoms): 1,577 s on 32 vCPUs (AMD EPYC)."]}